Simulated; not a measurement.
{"formula": "Rb2LiRhCl6", "space_group": "P-3m1", "property": "Bader charges", "method": {"name": "r²SCAN+rVV10, with Bader's analysis of the density", "program": "our DFT code", "known_error": "In our tests on over 100 crystals, our DFT code's and VASP's mean charges of an element differed by 0.01 e in the median, and by about 0.3 e at most, in perchlorates, where our DFT code's match a calculation with all the electrons."}, "notes": ["A Bader charge is not an oxidation state: in a salt it's usually smaller, and in an alloy it also counts how the atoms share the space.", "Our own script averages the atoms' charges, and gives any maximum of the density on a bond between two like atoms of a non-metal or metalloid to those atoms.", "The remaining notes are on the crystal's structure and ground state.", "In our tests on compounds of Rh, Ir, Pd, Pt or Au with oxygen or a halogen, the gap in r²SCAN+rVV10 was typically 30 to 50% narrower than HSE06's, which may itself be too wide."], "values": {"mean_charges_e": {"Rb": 0.88, "Li": 0.9, "Rh": 0.99, "Cl": -0.61}, "mean_basin_volumes_Å3": {"Rb": 27.4, "Li": 3.4, "Rh": 13.1, "Cl": 28.7}}, "structure": {"cell": {"a": 6.888, "c": 5.928}, "sites": [["Rb", "2d", "1/3", "2/3", 0.2634], ["Li", "1a", 0, 0, 0], ["Rh", "1b", 0, 0, 0.5], ["Cl", "6i", 0.1606, 0.8394, 0.7311]], "relaxed_in": "r²SCAN+rVV10", "starting_structure": "a calculated one from the Materials Project"}, "ground_state": {"method": "r²SCAN+rVV10", "program": "our DFT code", "energy_above_hull_meV_per_atom": 0, "magnetic_order": "none"}, "run_times": {"this_property": ["Our DFT code, r²SCAN+rVV10 single point with Bader charges (10 atoms, 180 k-points): 23 s on 4 vCPUs (Intel Xeon)."]}}